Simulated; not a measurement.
{"formula": "C13H11CdNO7", "space_group": "P-1", "property": "orbital make-up of the electronic states", "method": {"name": "r²SCAN+rVV10, with Löwdin's projections of the states", "program": "our DFT code", "known_error": "In our tests on 61 crystals, our DFT code and VASP agreed within 0.05 eV on a centre and 1 point on a share nine times in ten, but another choice of orbitals often changes a share by 10 to 60% of itself, and typically moves a centre by 0.1 eV, or by 0.3 for an early metal's d and 0.7 for a metal's p."}, "notes": ["Our DFT code projects the states on free atoms' orbitals, made orthogonal by Löwdin's method, and our own script averages over energy, so counts and shares are approximate.", "A shell's centre is the mean energy of the middle 80% of its filled states, over all its element's atoms, and its marks are the means around their 10% and 90% points. Its count includes its share of the bonds, so a formally empty shell has one too.", "In our tests against measurement (in arXiv:1505.05245 and arXiv:2007.11150), r²SCAN put the d states of Zn and Cd 1.6 to 3.2 eV too high.", "Energies are from the valence-band top, and states are counted down to −12 eV, or −17 for Cd 4d. A shell may have gaps between its marks, so its centre is a mean and needn't be a level. Weight in a distant band can pull a mark far out, and the centre too.", "The shares of the highest filled and the lowest empty state are means over any states that are degenerate with them. Those within 0.3 eV can differ, since a flatter band nearby can outweigh that state.", "The rest of the states lies in shells that aren't named, such as most elements' outer s, or in no orbital, as between the atoms. Most metals' empty p shells aren't projected on, so their neighbours' counts and shares take in part of that weight.", "The remaining notes are on the crystal's structure and ground state.", "The gap in r²SCAN+rVV10 is typically 20 to 30% too narrow, by our tests."], "caution": "Some of these results are doubtful; see the notes after them.", "values": {"filled_shells": {"N 2p": {"electrons_per_atom": 3.2, "centre_eV": -6.93, "lower_mark_eV": -11.6, "upper_mark_eV": -1.9}, "H 1s": {"electrons_per_atom": 0.6, "centre_eV": -6.42, "lower_mark_eV": -9.9, "upper_mark_eV": -3.7}, "Cd 4d": {"electrons_per_atom": 10.0, "centre_eV": -6.28, "lower_mark_eV": -7.5, "upper_mark_eV": -4.3}, "C 2p": {"electrons_per_atom": 2.6, "centre_eV": -5.19, "lower_mark_eV": -10.1, "upper_mark_eV": -1.1}, "O 2p": {"electrons_per_atom": 4.9, "centre_eV": -3.63, "lower_mark_eV": -7.7, "upper_mark_eV": -0.8}}, "shares_within_0.3_eV_of_the_valence_band_top_percent": {"C 2p": 52, "O 2p": 33, "N 2p": 13, "Cd 4d": 1, "the rest": 1}, "shares_within_0.3_eV_of_the_conduction_band_bottom_percent": {"C 2p": 77, "O 2p": 14, "N 2p": 3, "the rest": 5}, "shares_of_the_highest_filled_state_percent": {"C 2p": 55, "O 2p": 29, "N 2p": 15, "the rest": 1}, "shares_of_the_lowest_empty_state_percent": {"C 2p": 77, "O 2p": 14, "N 2p": 4, "H 1s": 1, "the rest": 4}}, "structure": {"cell": {"a": 7.786, "b": 9.019, "c": 10.158, "alpha": 70.72, "beta": 75.32, "gamma": 66.82}, "sites": [["N", "2i", 0.2232, 0.0467, 0.0218], ["H", "2i", -0.0094, 0.5706, 0.3425], ["H", "2i", 0.0659, 0.6758, 0.0737], ["H", "2i", 0.1123, 0.6711, 0.3453], ["H", "2i", 0.2452, 0.0493, 0.2773], ["H", "2i", 0.2269, 0.2179, 0.8253], ["H", "2i", 0.2303, 0.858, 0.2078], ["H", "2i", 0.2892, 0.4869, 0.9348], ["H", "2i", 0.2997, 0.8215, 0.4814], ["H", "2i", 0.3244, 0.9658, 0.5196], ["H", "2i", 0.4238, 1.0084, 0.6968], ["H", "2i", 0.4227, 0.6307, 0.0943], ["Cd", "2i", 0.3659, 0.356, 0.3932], ["C", "2i", -0.0034, 0.2549, 0.311], ["C", "2i", 0.021, 0.2149, 0.4618], ["C", "2i", 0.0458, 0.6961, 0.9665], ["C", "2i", 0.1012, 0.1702, 0.0948], ["C", "2i", 0.1266, 0.1493, 0.2312], ["C", "2i", 0.158, 0.6145, 0.7468], ["C", "2i", 0.174, 0.5895, 0.8866], ["C", "2i", 0.2751, 0.0867, 0.8793], ["C", "2i", 0.281, 0.8827, 0.0961], ["C", "2i", 0.2993, 0.4969, 0.6629], ["C", "2i", 0.3841, 0.9679, 0.8094], ["C", "2i", 0.3887, 0.7591, 0.0318], ["C", "2i", 0.4484, 0.7948, 0.883], ["O", "2i", 0.1192, 0.7931, 0.4454], ["O", "2i", 0.1156, 0.584, 0.3059], ["O", "2i", 0.1825, 0.1865, 0.4898], ["O", "2i", 0.2313, 0.4342, 0.602], ["O", "2i", 0.3949, 0.8572, 0.4998], ["O", "2i", 0.4494, 0.3223, 0.1749], ["O", "2i", 0.4719, 0.4621, 0.6608]], "relaxed_in": "r²SCAN+rVV10", "starting_structure": "a measured one from the Crystallography Open Database"}, "ground_state": {"method": "r²SCAN+rVV10", "program": "our DFT code", "energy_above_hull_meV_per_atom": 170, "magnetic_order": "none"}, "notes_on_the_results": {"notes": ["What a shell has below the lowest energy that is counted, as in the 2s bands of N, O and F, is left out, so its count can be short. That limit may run through a band here, so the marks and centres of N 2p and C 2p may depend on it.", "The remaining notes are on the crystal's structure and ground state.", "Its volume ends 5% smaller than in the measured structure from which it began. The calculation leaves out thermal and zero-point expansion."]}, "run_times": {"this_property": ["Our DFT code, r²SCAN+rVV10 single point with density of states (66 atoms, 36 k-points, 336-point k-mesh for the density of states): 3.1 min on 16 vCPUs (AMD EPYC)."]}}